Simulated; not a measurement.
{"formula": "BaNb4O6", "space_group": "P4/mmm", "property": "surface energy and work function", "of": {"face": "(1 0 1)", "terminations": ["NbO2, with BaNb at 0.93 Å beneath it as cut", "NbO2, with NbO2 at 0.94 Å and BaNb at 1.87 Å beneath it as cut"]}, "method": {"name": "r²SCAN on a slab", "program": "dft", "known_error": "In our r²SCAN tests, work functions were 0.2 eV too low on average and up to 0.7 (37 faces of 16 crystals), and five elements' mean surface energies within 21% of measurement; compounds' are untested."}, "notes": ["The surface stress is rough: in our test on one face of a metal, it went from 0.8 to 1.9 N/m with the mesh and the thickness.", "The slab's two sides differ, so its energy and stress are their means, and any pair of numbers is in the order of the terminations.", "The slab is bare and stoichiometric. A learned potential (PET-OMat) chose its cut and starting positions, from which r²SCAN relaxed it, with its middle held. A reconstruction may have been missed, and no other thickness was tried."], "values": {"mean_surface_energy_J_per_m2": 1.82, "work_function_eV": [2.7, 3.38], "mean_tensile_surface_stress_averaged_over_directions_N_per_m": 1.4, "outer_atoms_move_out_from_slab_middle_A": [{"O": {"least": -0.19, "greatest": 0.21}, "Nb": -0.14}, {"Nb": -0.14, "O": 0.03}]}, "structure": {"cell": {"a": 4.192, "c": 8.215}, "sites": [["Ba", "1a", 0, 0, 0], ["Nb", "2e", 0, 0.5, 0.5], ["Nb", "2h", 0.5, 0.5, 0.2536], ["O", "1b", 0, 0, 0.5], ["O", "1c", 0.5, 0.5, 0], ["O", "4i", 0, 0.5, 0.243]], "relaxed_in": "r²SCAN", "starting_structure": "a calculated one from the Materials Project", "slab": {"atoms": 33, "thickness_A": 11.2, "surface_cell": {"a": 4.19, "b": 9.22, "gamma": 90.0}}}, "ground_state": {"method": "r²SCAN", "program": "dft", "energy_above_hull_meV_per_atom": 0, "magnetic_order": "none"}, "notes_on_the_results": {"notes": ["The cut breaks 12.9 Nb–O (2.08 to 2.11 Å), 10.3 Ba–O (2.90 to 2.96 Å) and 10.3 Nb–Nb (2.91 to 2.96 Å) bonds per nm², for the two new faces together.", "Another cut of this face gives 1.69 J/m².", "Another cut of this face gives 1.87 J/m², as the mean of its two sides."]}, "run_times": {"this_property": ["The learned potential PET-OMat, first guess at the structure, which DFT may not use (11 atoms): 11 s on 4 vCPUs (Intel Xeon).", "The learned potential PET-OMat, screening and relaxations of candidate slabs, 3 runs (at most 112 atoms): from 30 s (1 face) to 3.8 min (12 faces) on 16 vCPUs (AMD EPYC), summing to 6.2 min.", "r²SCAN relaxation in a fixed cell, 5 runs (cell with vacuum): from 73 s (22 atoms, 81 k-points, 5 steps) to 27 min (66 atoms, 20 k-points, 7 steps) on 16 vCPUs, summing to 58 min.", "r²SCAN single point, 10 runs: from 12 s (11 atoms, 1,352 k-points) to 7.8 min (66 atoms, 42 k-points, cell with vacuum) on 16 vCPUs, summing to 16 min.", "Together these used 22 vCPU-hours.", "These runs were for 5 cuts of its faces together."]}}